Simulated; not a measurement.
{"formula": "TlCaVO4", "space_group": "P2_1/m", "property": "refractive index and optical absorption", "method": {"name": "r²SCAN+rVV10 by independent particles, moved to HSE06's gap, without excitons, local fields, phonons or spin–orbit coupling", "program": "dft", "known_error": "In our tests on 54 crystals with direct gaps over 1.2 eV, it missed the refractive index measured below the gap by 3% on average, while Abbe numbers were about a quarter too high, and absorption near the edge was often only half the measured."}, "notes": ["Local fields would lower the index and the absorption most for light polarised perpendicular to its layers. In our tests on four layered semiconductors, that index less the one within the layers was 0.2 to 0.6 too high, so a large birefringence may be half the real one, and a small one many times too small or of the wrong sign. If p, d or f levels of Tl form a band edge, spin–orbit coupling mixes them, which can brighten a weak or forbidden transition, though not one that parity forbids, and can shrink the spread between polarisations.", "The onsets share the error of HSE06's gap. In our tests on 35 oxides of early transition metals to which it gave over 4 eV, HSE06's gap was always wider than the measured one, mostly an edge of absorption, by 1.0 eV on average.", "Coordinates of k are in the reciprocal axes of the conventional cell.", "The remaining notes are on the crystal's structure and ground state.", "In our tests on thirteen oxides of pentavalent V, the gap in r²SCAN was from 13% narrower than the measured one to 30% wider, and more often wider."], "structure": {"cell": {"a": 5.921, "b": 5.699, "c": 7.321, "beta": 106.13}, "sites": [["Tl", "2e", 0.2199, 0.25, 0.414], ["Ca", "2e", 0.2843, 0.25, 0.9298], ["V", "2e", 0.7561, 0.25, 0.8461], ["O", "2e", 0.9231, 0.25, 0.69], ["O", "2e", 0.9499, 0.25, 0.0662], ["O", "4f", 0.43, 0.5141, 0.1764]], "relaxed_in": "r²SCAN+rVV10", "starting_structure": "a calculated one from the Alexandria database"}, "values": {"refractive_index_at_long_wavelengths": 1.98, "electronic_permittivity": 3.93, "refractive_index_at_589_nm": 2.03, "refractive_index_at_589_nm_by_polarisation": {"along b": 1.99, "at 3° from c": 2.05, "nearly perpendicular to the bc plane": 2.06}, "birefringence_at_long_wavelengths": 0.061, "birefringence_at_589_nm": 0.066, "abbe_number": 27, "onset_of_direct_absorption_at_1_per_μm_eV": 5.07, "onset_above_band_gap_eV": 0.25, "onset_of_direct_absorption_at_10_per_μm_eV": 5.29, "direct_absorption_at_589_nm_per_μm": 0, "efficiency_of_an_ideal_solar_cell_0.5_μm_thick_by_direct_absorption_percent": 0.0}, "ground_state": {"method": "r²SCAN+rVV10", "program": "dft", "energy_above_hull_meV_per_atom": 55, "magnetic_order": "none"}, "notes_on_the_results": {"notes": ["Every transition is moved up by 1.04 eV, which makes the least direct gap 5.07 eV, as in HSE06. The band gap in HSE06 is 4.82 eV, and without phonons nothing is absorbed between the two.", "The transition across r²SCAN+rVV10's least direct gap, at a point near k = (0.5, 0.2, −0.5), is weak: its Kane energy 2|p|²/m is 0.33 eV, as a mean over polarisations. The first transition at that point whose mean Kane energy is 1 eV or more lies 0.75 eV higher.", "Some polarisation reaches 1 per μm at 5.07 eV, and at 5.22 eV all of them do, a spread of 0.15 eV. The first polarisation lies along b and the last at 6° from c, 90° apart.", "Up to 12 eV, the mean ε₂, smoothed by 0.1 eV, has peaks of 5.3 at 5.9 eV, 7.1 at 7.0 eV and 7.0 at 8.3 eV.", "Spin–orbit coupling, which is left out, narrows the band gap by 0.08 eV, but hardly changes the least direct one."]}, "run_times": {"this_property": ["HSE06 single point with band energies (14 atoms, 24 k-points, bands at 5 k-points): 14 s on 16 vCPUs (Intel Xeon).", "r²SCAN+rVV10 single point with independent-particle optics (14 atoms, 72 k-points, 36-point k-mesh for the optics, 129 bands, k·p interpolation between the k-points): 88 s on 4 vCPUs (Intel Xeon).", "r²SCAN+rVV10 single point with independent-particle optics (14 atoms, 72 k-points, 1 k-point for the optics, 47 empty bands): 46 s on 4 vCPUs (Intel Xeon).", "Together these used 13 vCPU-minutes."]}}